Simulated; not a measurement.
{"step": "CHC* → C2* + H*", "face": "Mo₃Si(110)", "about": "Part of a network of reactions for the thermal atomic layer deposition of Mo3Si on itself. The slab was cut from the crystal at rev-vdW-DF2's lattice (a = 4.891 Å), and is 6.7 Å thick, with its lowest 44% of atoms held and Si outermost. In rev-vdW-DF2 it had the lowest surface energy of 15 endings of 5 low-index faces that aren't polar, each in its smallest cell, at chemical potentials midway between those of the film's equilibria with its two neighbouring solids. In rev-vdW-DF2's tests of this slab with Cl, CO and an adatom, a finer k-mesh than the energies' moved an energy of adsorption by up to 0.008 eV (0.5%), a wider cell (where the site was the same) by 0.005 eV (0.3%), and more held layers by 0.05 eV (3.1%), where the percentages are of those energies' mean size.", "method": "Plane-wave PAW DFT in our DFT code. rev-vdW-DF2 made the structures and vibrations, from starts that learned potentials proposed, and r²SCAN+rVV10, optB88-vdW and RPBE are single points on those structures. optB88-vdW is close kin to rev-vdW-DF2, so their agreement shows little, and RPBE has no dispersion, so it binds large fragments too weakly. A star marks what is adsorbed. Each fragment is alone in its cell on a clean face, where a film that grows is crowded and rough. Energies are electronic, with no zero-point energy unless they say so. The slab is Mo48Si24, with its lowest 32 atoms held, in a cell of 1.35 nm² by 22.5 Å, with a dipole correction. Its k-mesh is 2×2 shifted for structures and 3×3 shifted for energies, which are extrapolated from a Gaussian smearing of 0.2 eV. Each energy had a search for lower electronic states. rev-vdW-DF2's also tested for a magnet, and the other methods have spin only where it found one. Wavenumbers are with the slab held still, so by the reduced mass the stretch of a bond to one of its atoms is too low, by up to about half where that atom is much the lighter. Reactants and products are each at their lowest found, and apart, from runs that aren't among those timed here. Atoms count as bonded within 1.22 times the sum of their covalent radii plus 0.1 Å, and hollows of different stacking aren't told apart.", "search": "The learned potential PET-MAD began 18 scans and 40 guesses with the bonds half made, and refined the lowest, which it also tried at 24 other places. Another learned potential climbed from 32 copies of the lowest tops. DFT tried 4 of the lowest paths, and a lower one may exist. Moves between sites and conformers are taken to be faster than the step. One calculator jumped between all these structures, which is the likely cause of any warning on its trajectory's energy.", "known_errors": ["Against 15 barriers of small molecules on Ru, Rh, Ir and NiAl, derived from measurements (three are those of functionals that match molecular beams, one of them RPBE), the mean absolute error was 0.41 eV (46% of the mean size) in rev-vdW-DF2, 0.50 (55%) in r²SCAN+rVV10, 0.35 (39%) in optB88-vdW and 0.16 (18%) in RPBE. On average rev-vdW-DF2 put the 7 from the gas 0.56 eV (77%) too low, the 5 splittings on the surface 0.29 eV (31%) too low and the 3 recombinations 0.28 eV (22%) too high. In rev-vdW-DF2, 29 differences between them of over 0.2 eV (0.87 on average) were 58% off, and 86% had the right sign. So rev-vdW-DF2 missed our pass mark (0.2 eV and 25%, with differences under 50% off and 85% right in sign). RPBE met it. Trends between faces are barely tested. No measured case had a halogen, a precursor or a large ligand, or was on Mo or a silicide.", "A random 162 steps were searched again on PET-MAD alone, about three times as hard and from another seed. In rev-vdW-DF2 its top was over 0.1 eV lower (about 14% of a typical barrier) in 24, and that much higher in 11. Only 10 of the lower ones were converged saddles that lead to the products, and those were at most 0.5 eV lower.", "As a test of the program alone, VASP made r²SCAN+rVV10 single points on the same structures for 1099 steps of smaller fragments without spin. Its barriers differed from our DFT code's by a mean 0.004 eV (0.6% of their mean size), and by at most 0.03."], "outcome": "The top is a saddle that was converged on DFT's forces, with a negative curvature along its mode. DFT relaxations from its two sides gave the structures before and after it. Those could stop at 0.05 eV/Å, so either may be a shelf and no true minimum.", "top_above_the_reactants_eV": {"rev-vdW-DF2": 0.95, "r²SCAN+rVV10": 0.99, "optB88-vdW": 0.98, "RPBE": 1.02, "range": "0.07 eV, 7% of their mean size (0.04 eV without RPBE)"}, "reaction_energy_eV": {"rev-vdW-DF2": 0.51, "r²SCAN+rVV10": 0.48, "optB88-vdW": 0.56, "RPBE": 0.61, "range": "0.13 eV, 24% of their mean size (0.08 eV without RPBE)", "signs": "agree"}, "rates": {"about": "By transition-state theory, at kT/h over the highest in free energy of the top and the two sides, with no tunnelling, diffusion or count of equivalent paths. Where two fragments meet, a constant is per site, and is to be multiplied by both coverages. The adsorbate's atoms vibrate harmonically on a rigid slab, with imaginary modes and those under 50 cm⁻¹ raised to that, which understates the entropy of what is loosely bound.", "°C": [200, 300, 400], "forward": {"rev-vdW-DF2_zero_point_change_to_the_top_eV": -0.13, "rev-vdW-DF2_prefactor_over_the_top_at_300_°C_per_s": "1.4e+13", "log10_rate_constant_per_s": {"rev-vdW-DF2": [4.4, 6.0, 7.1], "r²SCAN+rVV10": [4.0, 5.6, 6.8], "optB88-vdW": [4.1, 5.7, 6.9], "RPBE": [3.7, 5.4, 6.6], "range": [0.7, 0.6, 0.5], "range_without_RPBE": [0.4, 0.4, 0.3]}}, "backward": {"rev-vdW-DF2_zero_point_change_to_the_top_eV": -0.04, "rev-vdW-DF2_prefactor_over_the_top_at_300_°C_per_s": "9.9e+12", "log10_rate_constant_per_s": {"rev-vdW-DF2": [8.7, 9.5, 10.1], "r²SCAN+rVV10": [7.9, 8.9, 9.5], "optB88-vdW": [8.9, 9.6, 10.2], "RPBE": [9.0, 9.8, 10.3], "range": [1.1, 0.9, 0.8], "range_without_RPBE": [1.0, 0.7, 0.7]}}}, "in_rev-vdW-DF2": {"apart": {"CHC*": "C to 2 Mo and 1 Si; C to 1 Mo and 1 Si", "C2*": "C to 2 Mo and 1 Si (×2)", "H*": "H to 3 Mo"}, "along_the_path": {"before": {"eV_against_the_top_on_the_structures_mesh": -0.83, "parting_C2–H3_Å": 1.1, "bonded": "C to 3 Mo and 1 Si; C to 1 Mo and 1 Si"}, "top": {"eV_against_the_top_on_the_structures_mesh": 0.0, "parting_C2–H3_Å": 1.53, "bonded": "C to 2 Mo and 1 Si (×2); H to 1 Mo"}, "after": {"eV_against_the_top_on_the_structures_mesh": -0.34, "parting_C2–H3_Å": 2.35, "bonded": "C to 2 Mo and 1 Si (×2); H to 1 Mo"}}, "at_the_top": {"bonds_to_the_slab_Å": {"C1–Si(s)": [1.8], "C1–Mo(s)": [2.19, 2.59], "C2–Si(s)": [1.86], "C2–Mo(s)": [2.14, 2.45], "H3–Mo(s)": [1.8]}, "own_bonds_Å": {"C1–C2": 1.36}, "bader_charge_e": -2.13, "bader_charges_e": {"C1": -1.1, "C2": -0.91, "H3": -0.12}, "work_function_eV": {"clean": 4.7, "with_it": 4.73}, "d_band_centre_of_the_bonded_atoms_when_clean_eV": -0.36, "largest_move_of_a_slab_atom_Å": 0.19, "wavenumbers_cm-1": "885i 181 412 454 479 598 767 1413 1586", "structure_Å": "C1 0.00 0.00 0.46; C2 0.23 1.32 0.66; H3 1.61 1.67 1.23; Mo(s) 1.48 -0.80 -1.51; Mo(s) -0.56 0.63 -1.56; Si(s) -0.55 -1.68 0.15; Mo(s) 1.93 1.86 -0.53; Si(s) -0.58 2.90 0.12"}}, "run_times": ["a search for a fragment's poses with the learned potential PET-MAD (75 atoms): 116 s on 16 vCPUs (AMD EPYC).", "a search for a step's saddles with the learned potential PET-MAD (75 atoms): 371 s on 16 vCPUs (Intel Xeon).", "rev-vdW-DF2 search for a saddle and its ends in our DFT code, with the learned potential PET-MAD choosing the steps, 2 runs (75 atoms): 572 to 621 s each on 16 vCPUs (AMD EPYC, Intel Xeon).", "rev-vdW-DF2 relaxation of a slab in our DFT code (72 atoms): 31 s on 16 vCPUs (AMD EPYC).", "rev-vdW-DF2 single point on a slab in our DFT code, with a search for lower electronic states, 3 runs (72 to 75 atoms): 19 to 259 s each on 16 vCPUs (AMD EPYC).", "r²SCAN+rVV10 single point on a slab in our DFT code, with a search for lower electronic states, 2 runs (72 to 75 atoms): 95 to 155 s each on 16 vCPUs (AMD EPYC).", "optB88-vdW single point on a slab in our DFT code, with a search for lower electronic states, 2 runs (72 to 75 atoms): 30 to 148 s each on 16 vCPUs (AMD EPYC, Intel Xeon).", "RPBE single point on a slab in our DFT code, with a search for lower electronic states, 2 runs (72 to 75 atoms): 39 to 68 s each on 16 vCPUs (AMD EPYC, Intel Xeon).", "searches for saddles and their ends with a learned potential, and not DFT (75 atoms): 15 s on one shared H100.", "rev-vdW-DF2 force constants of an adsorbate by finite differences in our DFT code (75 atoms): 397 s on 16 vCPUs (Intel Xeon)."]}